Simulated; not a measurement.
{"formula": "LaWN3", "space_group": "R3m", "property": "electric field gradients and quadrupole couplings", "method": {"name": "r²SCAN", "program": "dft", "known_error": "In our tests on 74 crystals, 83 quadrupole couplings of various elements lay typically 10% from the measured ones, and within 25% four times in five, though small ones can be far off."}, "notes": ["The gradients are for atoms at rest. Vzz is the tensor's principal value of largest size. A coupling is the size of eQVzz/h, for the isotope's tabulated quadrupole moment Q (Stone, IAEA, INDC(NDS)-0833, 2021).", "Spin–orbit coupling is left out, which can move the gradients at and beside W. In our tests it moved some heavy elements' by next to nothing, and Bi's in Bi₂Se₃ by over half.", "We haven't compared a gradient at W with measurement, so the known error doesn't cover it.", "The remaining notes are on the crystal's structure and ground state.", "With spin–orbit coupling a gap in r²SCAN is usually too narrow, so it needn't be nearer the real one than the gap without."], "caution": "The crystal's structure or ground state is in some doubt; see the notes after the results.", "values": {"sites": {"La": {"Vzz_1e21_V_per_m2": 0.035, "asymmetry": 0.0, "isotope": "139La", "quadrupole_coupling_size_MHz": 0.176, "highest_NQR_line_MHz": 0.038}, "W": {"Vzz_1e21_V_per_m2": 15.0, "asymmetry": 0.0}, "N": {"Vzz_1e21_V_per_m2": -1.57, "asymmetry": 0.04, "Vzz_axis": "at 22° to its shortest bond (to W)", "isotope": "14N", "quadrupole_coupling_size_MHz": 0.774, "highest_NQR_line_MHz": 0.587}}}, "structure": {"cell": {"a": 5.669, "c": 7.03}, "sites": [["La", "3a", 0, 0, 0], ["W", "3a", 0, 0, 0.4986], ["N", "9b", 0.1644, 0.8356, 0.2882]], "relaxed_in": "r²SCAN", "starting_structure": "a calculated one from the Materials Project"}, "ground_state": {"method": "r²SCAN", "program": "dft", "energy_above_hull_meV_per_atom": 17, "magnetic_order": "none"}, "notes_on_the_results": {"notes": ["Among the atoms of N, Vzz lies along 3 different directions.", "By Löwdin's projections, N's p orbital along the axis of Vzz holds 1.42 electrons, and the two across it 1.38 each on average. These counts move charge from anions to cations, so they compare only between sites with like neighbours, and to about 0.03 electron. In our tests an imbalance of under 0.2 electron followed the gradient poorly.", "The remaining notes are on the crystal's structure and ground state.", "The crystal lies 17 meV per atom above another structure of this formula, one from the Materials Project in space group R3c.", "At its size, the gap in r²SCAN is typically 20 to 40% too narrow, by our tests, and can be under half the real one."]}, "run_times": {"this_property": ["r²SCAN single point with electric field gradients (5 atoms, 9×9×9 k-mesh): 8 s on 4 vCPUs (AMD EPYC).", "r²SCAN single point (5 atoms, 9×9×9 k-mesh): 10 s on 4 vCPUs (AMD EPYC).", "Together these used 72 vCPU-seconds."]}}